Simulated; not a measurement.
{"formula": "Y2Te4O11", "space_group": "C2/c", "property": "large polarons", "method": {"name": "r²SCAN, by Fröhlich's model and Feynman's solution of it, from the band masses, the Born charges and the vibrations at Γ", "program": "dft", "known_error": "In our tests on six simple semiconductors and halides, the electrons' coupling lay within 20% of the value that follows from measurements in five (listed by Devreese, arXiv:cond-mat/0004497) and was half of it in CuCl (whose measured phonon we took from memory), and holes, edges of d or f bands and compounds of Pb, Bi or Po weren't tested."}, "notes": ["Spin–orbit coupling is left out. Where an edge is made of the levels of Te, other than s levels, it can change that carrier's mass severalfold, and the other values change with the mass.", "Masses are in electron masses, at the polar phonons' energy from each band edge, and α is the Fröhlich coupling. The model leaves out short-range forces, which can trap a carrier whatever its α.", "Here k is in the reciprocal vectors of the cell that is given.", "The remaining notes are on the crystal's structure and ground state.", "The gap in r²SCAN is typically 20 to 30% too narrow, by our tests."], "caution": "Some of these results are doubtful; see the notes after them.", "values": {"electron_frohlich_coupling": 3.74, "electron_polaron_binding_meV": 207, "electron_polaron_mass_m_e": 5.8, "hole_frohlich_coupling": 4.31, "hole_polaron_binding_meV": 243, "hole_polaron_mass_m_e": 7.4, "mean_longitudinal_polar_phonon_meV": 52}, "structure": {"cell": {"a": 12.41, "b": 5.129, "c": 16.137, "beta": 105.62}, "sites": [["Y", "8f", 0.1188, 0.2487, 0.0367], ["Te", "8f", 0.121, 0.2206, 0.6985], ["Te", "8f", 0.1287, 0.2194, 0.3744], ["O", "4e", 0, 0.652, 0.25], ["O", "8f", 0.0242, 0.0813, 0.5959], ["O", "8f", 0.0707, 0.3906, 0.4553], ["O", "8f", 0.1464, 0.4444, 0.1671], ["O", "8f", 0.2075, 0.0448, 0.9465], ["O", "8f", 0.2468, 0.0642, 0.6263]], "relaxed_in": "r²SCAN", "starting_structure": "a calculated one from the Materials Project"}, "ground_state": {"method": "r²SCAN", "program": "dft", "energy_above_hull_meV_per_atom": 0, "magnetic_order": "none"}, "notes_on_the_results": {"notes": ["ε∞ is 4.38 and ε₀ is 22.1, and 1/ε∞ − 1/ε₀, as a mean over directions, is 0.174. The longitudinal polar modes that screen most lie between 24 and 99 meV. One mean stands for them only roughly.", "Electrons, at a point near k = (1, 0.4, 0): the conductivity mass is 2.3, and α uses ⟨√m⟩² = 1.6. Summed over the polar modes, α is 3.74, and with a mean phonon of 53 meV the length √(ħ/2mω) is 6.6 Å. The polaron is bound by 207 meV, and its mass is 5.8. At 0.29 Å⁻¹ from this edge the band is still within 0.04 eV of it, where even the heaviest fitted mass would put it 0.12 eV away. So the band is flatter along that way than the model takes it to be, or has another valley there, and these carriers' values are rough.", "Holes, at Γ: the conductivity mass is 2.1, and α uses ⟨√m⟩² = 2.2. Summed over the polar modes, α is 4.31, and with a mean phonon of 53 meV the length √(ħ/2mω) is 5.8 Å. The polaron is bound by 243 meV, and its mass is 7.4. With the band's anisotropy, the coupling adds to the polaron's mass, to first order, as α = 5.35 would in a round band. By direction and band, the masses run from about 0.85 to 4.2 or more, so one mass stands for them only roughly. So heavy a carrier, with so short a length, may really be a small polaron, which this model doesn't describe. The band is no ellipsoid, and by a rough estimate its warping could change the polaron's mass by a tenth to a fifth. Another valley at a point near k = (1, 0.22, 0), 0.08 eV further from the gap, is left out.", "Each band within 0.12 eV of an edge is calculated out to 0.4 Å⁻¹ from it, and interpolated smoothly between the calculated directions. The conductivity mass is from the carriers' mean squared speed in those bands, by Boltzmann's weights. Their kT is set to two fifths of the phonons' energy, so that a parabolic band's current would be carried at that energy.", "For the coupling and the range of masses, a band is taken as a parabola in each direction, which understates α and the polaron's mass where it flattens further out. Where it doesn't reach the phonons' energy, the parabola is fitted where it comes nearest to that, and is rough. In the coupling, a split-off band counts by its Boltzmann factor at 300 K, or is left out if it's over 0.04 eV away and flat in some direction. A polaron's mass is the conductivity mass times the factor that Feynman's whole solution gives for the ellipsoid that best fits its band."]}, "run_times": {"this_property": ["r²SCAN DFPT Γ-point phonons, permittivity and Born charges with their ground state (34 atoms, 25 k-points, further k-points of its own for the field's response): 2.5 min on 16 vCPUs (AMD EPYC).", "r²SCAN single point with band energies, 6 runs (34 atoms, 25 k-points): from 8 s (bands at 8 k-points) to 1.9 min (bands at 169 k-points) on 16 vCPUs, summing to 4.2 min.", "Together these used 1.8 vCPU-hours."]}}